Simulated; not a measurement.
{"material": "amorphous SiO₂/largely crystalline HfO₂ with an oxide layer of 75% Zr and 25% Na", "family": "dipole layers between amorphous silica and largely crystalline hafnia", "design": {"dopant": "Zr", "codopant": "Na", "share": 25}, "added_cations_1e14_per_cm2": {"Na": 1.81, "Zr": 5.44}, "method": "Learned potentials made this structure. NEP89 quenched the two films, and PET-MAD relaxed them, and then, with every mass set to 25 u, melted the middle of the stack at 5000 K, held it at 3200 K for 4.5 ps, cooled it to 1400 K in 9 ps and then to 100 K, and relaxed it. r²SCAN at 500 eV (PAW, Γ point, dipole correction) then relaxed it for up to 12 steps, towards 0.12 eV/Å. Atoms tagged 0 stayed where the potentials put them, and those tagged 2 moved as one body. The undoped stacks' and crystalline oxides' values were calculated beforehand in the DFT code, with the same PAW files. A threshold shift is the vacuum step of a blank, which is the same stack with a layer of HfO₂, less this stack's.", "check_against_measurements": "This method missed its check: for six elements, differences between mean shifts were 0.32 V off, where 0.25 was allowed and predicting no change gives 0.44. That supports a large change's direction, and not its size. The other quantities are unchecked. No measured shift was compared for Na. No measured shift was compared for Zr.", "limits": "There is no silicon channel, gate metal or fixed charge, and the layer was put at the interface by hand. The potentials have no explicit long-range electrostatics. PET-MAD's energies favour large dipoles more than r²SCAN's do, so it probably exaggerates differences between layers. The slab's free faces can set its gap. The melt's height is fixed by an assumed volume for each oxide, which the added thickness mostly repeats.", "note": "This is one small glass. Its step scatters from glass to glass by 0.6 to 1.2 V, depending on the layer, so only the mean of many is a prediction. A state's shares are as the DFT code divides it among the atoms, and another division would give other shares.", "zero_of_the_shifts": "The blank only adds HfO₂ to HfO₂, which should shift nothing, yet its vacuum step lies 0.26 ± 0.05 V from that of the stack with no layer, for an unknown cause. So the zero of these shifts is unsure by about that much, and those from the blank were mostly more negative than the measured ones.", "threshold_shift_of_all_cells_V": {"mean": -0.462, "standard_error": 0.076, "cells": 128, "mean_from_the_stack_with_no_layer": -0.198}, "r2SCAN": {"vacuum_step_hafnia_less_silica_eV": -1.222, "slab_gap_eV": 4.198, "highest_filled_state_shares": {"O": 0.94, "Si": 0.0, "Hf": 0.04, "Zr": 0.01, "Na": 0.01}, "lowest_empty_state_shares": {"O": 0.41, "Si": 0.0, "Hf": 0.18, "Zr": 0.41, "Na": 0.0}, "threshold_shift_V": -0.348, "largest_force_left_eV_per_angstrom": 0.102, "dopants": {"Na": {"effective_coordination_number": 5.66, "oxygen_bond_angstrom": 2.528, "share_of_its_oxygens_on_Si": 0.5, "share_of_its_oxygens_on_Hf": 0.42}, "Zr": {"effective_coordination_number": 4.93, "oxygen_bond_angstrom": 2.052, "share_of_its_oxygens_on_Si": 0.24, "share_of_its_oxygens_on_Hf": 0.64}}, "Si_O_Si_bridges": 45, "oxygens_on_one_Si": 6, "O_O_bonds": 0}, "structure_from_the_learned_potentials": {"cell_angstrom": [10.5, 10.5, 29.0], "elements": "O Si Si O O Si Si O O Si O O O O O O Si Si O O O O O Si O O O O O Si O O Si Si Si O O O O O Si O Si O O Si O Si O O O O O O Si Si Si O Si O Si O O O O O Si Si Si O O O O O O O Hf O O Hf Hf O Hf O Hf O O Hf O O O Hf O O Hf O Hf O O Hf O O O O Hf O O O Hf Hf O O O Hf O Hf O Hf O O O Hf O Hf O Hf O O O Hf O O Hf O O Hf O Hf O O O Hf O O O O O Zr O O Zr O O Zr O Zr O Zr Na O Na O O O Zr", "tags": "011101101001001000001100111100000101100011010011010001100011010011011000122121121211212112122221111211222212211222212111211221121211122122112122111111111111111111111", "positions_angstrom": [[3.617, 1.126, 7.434], [0.169, 1.85, 11.563], [8.015, 0.599, 11.876], [8.034, 0.83, 10.271], [2.63, 7.328, 5.607], [6.08, 5.885, 12.234], [3.128, 1.446, 11.526], [6.095, 4.151, 5.844], [9.64, 4.928, 13.494], [1.507, 3.139, 6.23], [9.418, 0.23, 6.061], [1.298, 7.9, 9.809], [2.141, 4.634, 5.991], [0.182, 6.115, 6.053], [6.088, 2.824, 10.193], [10.441, 2.784, 5.897], [6.279, 2.517, 6.034], [1.749, 6.162, 6.383], [7.219, 9.412, 6.912], [8.988, 1.961, 7.984], [3.424, 10.415, 11.839], [10.433, 3.413, 11.604], [2.459, 2.173, 5.333], [8.832, 9.543, 7.013], [6.798, 9.784, 16.253], [4.757, 6.232, 13.058], [9.294, 7.945, 10.913], [1.721, 5.062, 12.926], [9.32, 8.074, 6.617], [2.61, 7.685, 8.702], [4.846, 8.746, 6.374], [6.202, 2.205, 7.633], [6.778, 5.261, 6.834], [8.476, 8.055, 12.356], [9.443, 6.507, 6.989], [0.065, 1.275, 10.045], [6.341, 4.258, 12.356], [1.699, 2.822, 7.825], [9.465, 6.393, 8.62], [7.808, 2.2, 5.582], [0.243, 4.851, 12.295], [5.078, 9.678, 13.71], [3.26, 8.761, 6.15], [0.119, 5.818, 11.001], [5.09, 1.649, 5.318], [9.194, 1.832, 6.359], [2.918, 1.665, 9.943], [4.11, 9.12, 12.537], [9.324, 9.931, 8.512], [5.898, 6.159, 10.623], [3.969, 6.852, 9.016], [2.619, 8.9, 7.628], [6.53, 4.688, 8.334], [2.906, 8.23, 13.161], [5.895, 2.805, 11.792], [3.077, 2.262, 8.461], [6.088, 8.315, 7.28], [6.265, 6.781, 6.79], [10.329, 7.035, 9.983], [1.637, 1.586, 12.214], [3.602, 1.123, 5.803], [4.318, 2.412, 12.096], [8.343, 5.433, 6.49], [1.749, 6.509, 7.99], [4.757, 8.405, 11.212], [9.474, 8.067, 13.64], [5.746, 3.326, 8.711], [9.233, 0.898, 9.189], [5.18, 7.444, 9.99], [5.972, 8.356, 8.913], [3.092, 10.142, 5.3], [4.138, 3.494, 8.561], [3.886, 5.571, 15.526], [0.29, 7.893, 21.676], [0.339, 9.644, 23.631], [6.642, 7.791, 18.008], [1.704, 9.642, 22.156], [4.153, 9.563, 19.642], [4.128, 2.703, 19.849], [6.953, 2.635, 22.175], [0.092, 8.06, 19.528], [5.542, 0.89, 21.686], [2.52, 2.67, 18.209], [3.723, 9.679, 16.266], [9.545, 4.386, 23.267], [8.872, 6.256, 16.158], [8.397, 9.64, 23.696], [10.444, 4.425, 19.567], [1.283, 4.532, 18.117], [8.065, 4.385, 21.888], [9.463, 6.334, 19.668], [6.953, 6.136, 22.174], [3.14, 9.64, 23.691], [8.399, 6.14, 23.696], [1.704, 2.641, 22.154], [6.637, 9.587, 19.936], [5.294, 7.79, 19.556], [3.923, 7.679, 17.985], [6.72, 2.738, 20.029], [6.956, 9.637, 22.17], [9.403, 2.581, 19.716], [1.405, 7.873, 17.969], [5.583, 2.636, 23.647], [5.538, 4.385, 21.688], [1.703, 6.142, 22.156], [2.819, 7.892, 21.872], [9.212, 8.171, 17.73], [8.068, 7.887, 21.883], [9.543, 7.888, 23.266], [5.279, 4.325, 19.57], [6.72, 6.059, 19.906], [5.539, 7.881, 21.688], [8.398, 2.635, 23.7], [9.545, 0.889, 23.265], [5.584, 6.134, 23.647], [2.822, 9.548, 18.086], [0.288, 4.391, 21.675], [5.128, 0.921, 19.6], [1.121, 0.492, 17.976], [1.285, 7.036, 15.146], [0.34, 2.641, 23.632], [5.116, 4.074, 16.1], [6.511, 1.017, 18.139], [4.286, 4.389, 23.269], [5.583, 9.638, 23.638], [2.633, 6.12, 18.408], [1.445, 6.215, 20.044], [2.822, 0.89, 21.87], [1.389, 2.585, 19.914], [4.287, 7.888, 23.269], [4.125, 6.023, 19.82], [9.306, 9.646, 19.764], [10.469, 0.776, 19.615], [2.818, 4.394, 21.872], [0.339, 6.14, 23.633], [7.683, 9.694, 18.141], [0.293, 0.895, 21.674], [4.288, 0.888, 23.267], [1.434, 9.628, 20.041], [3.666, 0.993, 18.128], [8.07, 0.888, 21.88], [8.121, 6.352, 18.196], [3.141, 2.641, 23.683], [3.141, 6.143, 23.688], [9.068, 2.719, 16.002], [9.53, 1.026, 12.43], [6.863, 1.628, 12.427], [2.869, 6.328, 13.955], [9.078, 0.845, 17.853], [6.742, 4.628, 15.11], [7.913, 2.617, 18.311], [6.365, 4.127, 17.778], [1.607, 2.4, 16.402], [5.206, 0.171, 15.487], [0.088, 9.934, 15.446], [8.672, 4.515, 15.175], [7.767, 9.552, 12.275], [0.041, 1.228, 16.324], [5.251, 7.663, 16.07], [8.895, 4.447, 18.146], [0.938, 9.535, 13.078], [4.958, 2.198, 15.566], [3.818, 4.299, 17.868], [7.367, 6.864, 12.603], [10.154, 7.928, 15.586]]}, "structure_after_r2SCAN": {"cell_angstrom": [10.5, 10.5, 29.0], "elements": "O Si Si O O Si Si O O Si O O O O O O Si Si O O O O O Si O O O O O Si O O Si Si Si O O O O O Si O Si O O Si O Si O O O O O O Si Si Si O Si O Si O O O O O Si Si Si O O O O O O O Hf O O Hf Hf O Hf O Hf O O Hf O O O Hf O O Hf O Hf O O Hf O O O O Hf O O O Hf Hf O O O Hf O Hf O Hf O O O Hf O Hf O Hf O O O Hf O O Hf O O Hf O Hf O O O Hf O O O O O Zr O O Zr O O Zr O Zr O Zr Na O Na O O O Zr", "tags": "011101101001001000001100111100000101100011010011010001100011010011011000122121121211212112122221111211222212211222212111211221121211122122112122111111111111111111111", "positions_angstrom": [[3.617, 1.126, 7.434], [0.254, 1.856, 11.47], [8.089, 0.636, 11.873], [8.076, 0.87, 10.271], [2.63, 7.328, 5.607], [6.245, 5.862, 12.171], [3.161, 1.445, 11.508], [6.095, 4.151, 5.844], [9.917, 4.779, 13.287], [1.507, 3.139, 6.23], [9.418, 0.23, 6.061], [1.331, 7.954, 9.786], [2.141, 4.634, 5.991], [0.182, 6.115, 6.053], [6.101, 2.764, 10.162], [10.441, 2.784, 5.897], [6.279, 2.517, 6.034], [1.749, 6.162, 6.383], [7.219, 9.412, 6.912], [8.988, 1.961, 7.984], [3.424, 10.388, 11.728], [10.665, 3.419, 11.26], [2.459, 2.173, 5.333], [8.832, 9.543, 7.013], [7.122, 9.718, 15.672], [4.989, 6.203, 13.104], [9.315, 8.009, 10.751], [1.991, 4.988, 12.578], [9.32, 8.074, 6.617], [2.61, 7.685, 8.702], [4.846, 8.746, 6.374], [6.202, 2.205, 7.633], [6.778, 5.261, 6.834], [8.613, 8.071, 12.237], [9.443, 6.507, 6.989], [0.126, 1.148, 10.016], [6.436, 4.225, 12.25], [1.699, 2.822, 7.825], [9.465, 6.393, 8.62], [7.808, 2.2, 5.582], [0.47, 4.8, 12.06], [5.287, 9.777, 13.464], [3.26, 8.761, 6.15], [0.195, 5.883, 10.913], [5.09, 1.649, 5.318], [9.194, 1.832, 6.359], [2.912, 1.68, 9.938], [4.216, 9.168, 12.448], [9.324, 9.931, 8.512], [5.938, 6.129, 10.58], [3.969, 6.852, 9.016], [2.619, 8.9, 7.628], [6.53, 4.688, 8.334], [3.059, 8.237, 13.106], [5.938, 2.768, 11.76], [3.077, 2.262, 8.461], [6.088, 8.315, 7.28], [6.265, 6.781, 6.79], [10.362, 7.077, 9.907], [1.676, 1.569, 12.213], [3.602, 1.123, 5.803], [4.361, 2.392, 12.075], [8.343, 5.433, 6.49], [1.749, 6.509, 7.99], [4.814, 8.374, 11.168], [9.736, 8.004, 13.383], [5.746, 3.326, 8.711], [9.258, 0.891, 9.178], [5.205, 7.409, 9.961], [5.972, 8.356, 8.913], [3.092, 10.142, 5.3], [4.138, 3.494, 8.561], [3.888, 5.72, 15.464], [0.492, 7.858, 21.029], [0.541, 9.61, 22.984], [6.743, 7.744, 17.409], [1.907, 9.608, 21.509], [4.327, 9.583, 19.048], [4.285, 2.617, 19.346], [7.155, 2.601, 21.527], [0.275, 7.998, 18.922], [5.744, 0.856, 21.039], [2.589, 2.573, 17.518], [3.99, 9.676, 15.768], [9.747, 4.352, 22.619], [9.016, 6.359, 15.699], [8.599, 9.605, 23.049], [10.657, 4.411, 18.903], [1.43, 4.49, 17.407], [8.267, 4.351, 21.24], [9.627, 6.243, 19.071], [7.155, 6.102, 21.527], [3.342, 9.606, 23.043], [8.601, 6.105, 23.049], [1.906, 2.607, 21.506], [6.809, 9.608, 19.307], [5.405, 7.766, 18.932], [3.986, 7.74, 17.434], [6.89, 2.626, 19.38], [7.159, 9.603, 21.523], [9.569, 2.589, 19.029], [1.449, 7.928, 17.227], [5.785, 2.601, 23.0], [5.74, 4.351, 21.041], [1.905, 6.108, 21.509], [3.021, 7.858, 21.225], [9.328, 8.145, 17.29], [8.27, 7.853, 21.236], [9.745, 7.854, 22.619], [5.394, 4.226, 18.992], [6.885, 6.033, 19.332], [5.741, 7.847, 21.04], [8.6, 2.601, 23.052], [9.748, 0.855, 22.618], [5.786, 6.1, 23.0], [2.972, 9.564, 17.512], [0.49, 4.356, 21.027], [5.315, 0.917, 18.975], [1.31, 0.615, 17.384], [1.392, 6.734, 14.852], [0.543, 2.607, 22.984], [5.306, 4.18, 15.611], [6.595, 1.004, 17.371], [4.488, 4.355, 22.621], [5.785, 9.604, 22.99], [2.865, 6.038, 17.573], [1.649, 6.189, 19.319], [3.024, 0.856, 21.223], [1.549, 2.598, 19.279], [4.489, 7.854, 22.621], [4.305, 5.96, 19.061], [9.516, 9.609, 19.254], [10.611, 0.75, 19.012], [3.02, 4.36, 21.225], [0.541, 6.105, 22.985], [7.864, 9.641, 17.555], [0.495, 0.861, 21.027], [4.49, 0.854, 22.62], [1.627, 9.588, 19.373], [3.869, 1.007, 17.473], [8.272, 0.854, 21.232], [8.213, 6.301, 17.678], [3.343, 2.606, 23.036], [3.343, 6.108, 23.04], [9.022, 2.553, 15.541], [9.57, 1.19, 12.408], [6.898, 1.609, 12.426], [2.975, 6.303, 13.723], [9.233, 0.745, 17.308], [6.984, 4.798, 14.756], [8.087, 2.563, 17.638], [6.535, 4.139, 17.252], [1.66, 2.409, 15.7], [5.489, 0.304, 15.243], [0.348, 9.869, 14.993], [8.894, 4.512, 14.94], [7.93, 9.582, 12.264], [0.143, 1.187, 15.704], [5.554, 7.753, 15.32], [9.082, 4.423, 17.367], [1.109, 9.468, 12.742], [5.177, 2.34, 15.057], [3.979, 4.105, 17.318], [7.52, 6.861, 12.474], [10.419, 7.88, 15.345]]}, "run_times": ["melt and quench of 2 cells with the learned potential PET-MAD, 64 runs (165 atoms): 2,110 to 6,546 s each on 4 vCPUs (AMD EPYC, Intel Xeon).", "r²SCAN relaxation, 128 runs (165 atoms): 109 to 1,124 s each on 16 vCPUs (AMD EPYC, Intel Xeon).", "HSE06 single point, 4 runs (165 atoms): 453 to 757 s each on 16 vCPUs (AMD EPYC)."]}